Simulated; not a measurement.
{"formula": "In7AlAs8", "space_group": "F-43m", "property": "lattice thermal conductivity", "of": {"temperature_K": 300}, "method": {"name": "the phonons' Boltzmann equation with three-phonon, four-phonon and isotope scattering, and wave-like tunnelling between branches, on forces from r²SCAN+rVV10", "program": "The DFT code, phono3py 4.13 and FourPhonon 1.3, with our own scripts for the force constants", "known_error": "In our test of r²SCAN near 300 K on 44 crystals that are bonded in three dimensions, it lay typically 13% above single crystals' measured values and 50% above polycrystals', and one in ten was off by a factor of 2."}, "notes": ["The conductivity is the ordered model's. Scattering by disorder is left out, so the disordered alloy's may be several times lower, above all where it mixes unlike masses.", "The conductivity is a mean over directions, for the perfect lattice as it is at 0 K, whether or not that survives to this temperature.", "The force constants were fitted to the forces in 54 randomly displaced supercells, with Born charges found by perturbation theory with r²SCAN.", "The strongest bonds set the cubic forces' share, which says little of a loosely held atom.", "The carriers' medians are weighted by the heat that each mode carries, and that of the free path needn't be the product of the other two. These medians follow whichever modes still carry the heat, so more scattering can raise them.", "Branches are counted from the lowest at each wavevector.", "The phonons' mesh has 343 wavevectors, and a listed mode's share of the heat is that of all its equivalent wavevectors together. The modes nearest Γ also stand for the longer waves that the mesh misses, so their shares, and those of the lowest frequencies, depend on the mesh. The four-phonon rates are sampled at random, so the lifetime and share of a mode that is scattered mostly that way can be far off.", "Tunnelling between branches is in the conductivity, and is left out of the shares of the heat and of the medians. Tunnelling isn't calculated again for any figure in grains, with one isotope or without four-phonon scattering.", "The grains' walls are taken to scatter every phonon.", "This cell is nearly made up of copies of a smaller one, whose branches it folds together, so tunnelling's share isn't settled. In our test, on structures that a learned potential relaxed and with its forces, practically pure MgO, Si and AlN in cells of 16 to 64 atoms got 11 to 25% less conductivity than in their own cells, and up to 22% of it counted as tunnelling, against under 1%.", "Wavevectors q are in the reciprocal axes of the conventional cell."], "caution": "The crystal's structure or ground state is in some doubt; see the notes after the results.", "values": {"conductivity_W_per_m_K": 16, "isotopically_pure_conductivity_W_per_m_K": 16, "conductivity_in_100_nm_grains_W_per_m_K": 5.3, "lattice_thermal_diffusivity_mm2_per_s": 11, "isochoric_heat_capacity_MJ_per_m3_K": 1.43, "heat_carriers": {"median_free_path_nm": 290, "median_speed_km_per_s": 2.0, "median_lifetime_ps": 150, "percent_of_heat_capacity_that_carries_half_the_heat": 0.91}, "frequency_below_which_heat_is_carried_cm-1": {"50%": 33, "90%": 70}, "percent_of_heat_by_frequency_cm-1": {"0 to 20": 15, "20 to 30": 15, "30 to 40": 29, "40 to 50": 16, "50 to 60": 10, "60 to 70": 4, "70 to 80": 4, "80 to 90": 2, "over 90": 4}, "percent_of_heat_by_branch": {"1": 25, "2": 23, "3": 21, "4": 3, "5": 4, "6": 1, "7 to 48": 23}, "modes_that_carry_the_most_heat": [{"branch": 3, "at": "q = (1/7, 1/7, 1/7)", "equivalent_wavevectors": 8, "frequency_cm-1": 32, "speed_km_per_s": 4.5, "lifetime_ps": 220, "percent_of_heat": 11.4}, {"branch": 3, "at": "q = (2/7, 0, 0)", "equivalent_wavevectors": 6, "frequency_cm-1": 32, "speed_km_per_s": 4.0, "lifetime_ps": 250, "percent_of_heat": 7.0}, {"branch": 9, "at": "q = (3/7, 1/7, 1/7)", "equivalent_wavevectors": 24, "frequency_cm-1": 55, "speed_km_per_s": 3.7, "lifetime_ps": 71, "percent_of_heat": 5.3}, {"branch": 1, "at": "q = (3/7, 1/7, 1/7)", "equivalent_wavevectors": 24, "frequency_cm-1": 29, "speed_km_per_s": 2.2, "lifetime_ps": 180, "percent_of_heat": 4.7}, {"branch": 1, "at": "q = (1/7, 1/7, 1/7)", "equivalent_wavevectors": 8, "frequency_cm-1": 14, "speed_km_per_s": 1.9, "lifetime_ps": 480, "percent_of_heat": 4.6}, {"branch": 2, "at": "q = (1/7, 1/7, 1/7)", "equivalent_wavevectors": 8, "frequency_cm-1": 14, "speed_km_per_s": 1.9, "lifetime_ps": 480, "percent_of_heat": 4.6}, {"branch": 2, "at": "q = (3/7, 1/7, 1/7)", "equivalent_wavevectors": 24, "frequency_cm-1": 29, "speed_km_per_s": 1.9, "lifetime_ps": 160, "percent_of_heat": 3.2}, {"branch": 5, "at": "q = (2/7, 2/7, 0)", "equivalent_wavevectors": 12, "frequency_cm-1": 47, "speed_km_per_s": 3.4, "lifetime_ps": 95, "percent_of_heat": 3.2}], "heat_capacity_weighted_anharmonic_linewidth_percent_of_frequency": 0.81, "cubic_forces_at_classical_thermal_displacements_percent_of_harmonic": 18, "four_phonon_percent_of_heat_carrying_phonons_scattering": 18, "tunnelling_percent_of_conductivity": null}, "structure": {"cell": {"a": 12.055}, "sites": [["In", "4a", 0, 0, 0], ["In", "24g", 0.0007, 0.25, 0.25], ["Al", "4b", 0.5, 0.5, 0.5], ["As", "16e", 0.3804, 0.3804, 0.3804], ["As", "16e", 0.875, 0.875, 0.875]], "relaxed_in": "r²SCAN+rVV10", "starting_structure": "an ordered model of a disordered alloy, made by putting other elements into a structure from the Materials Project or the Crystallography Open Database and relaxing it with the learned potential PET-OMat"}, "ground_state": {"method": "r²SCAN+rVV10", "program": "dft", "energy_above_hull_meV_per_atom": 8, "magnetic_order": "none"}, "notes_on_the_results": {"notes": ["The conductivity would be 23% higher without four-phonon scattering, and 1% lower in the relaxation-time approximation.", "Our own correction for the longest sound waves, which phono3py's mesh samples poorly, gives 16% of the conductivity.", "A separate calculation of its harmonic spectrum, by frozen waves, found no imaginary mode at its own wavevectors.", "The remaining notes are on the crystal's structure and ground state.", "In r²SCAN+rVV10, a gap as narrow as this crystal's is often half the real one, or less."]}, "run_times": {"this_property": ["Drawing of randomly displaced supercells: 1 s on 4 vCPUs (Intel Xeon).", "r²SCAN+rVV10 single point, 58 runs: from 21 s (48 atoms, 12 k-points) to 82 s (80 atoms, 16 k-points) on 16 vCPUs (AMD EPYC), summing to 46 min.", "r²SCAN DFPT permittivity and Born charges with their ground state (16 atoms, 5×5×5 k-mesh, 5×5×5 k-mesh for the density and further k-points of its own for the field's response): 87 s on 16 vCPUs (AMD EPYC).", "phono3py and FourPhonon, phonon Boltzmann transport with three-phonon scattering and randomly sampled four-phonon processes, after a fit of force constants to given forces (16 atoms, 343 three-phonon q-points): 54 s on 16 vCPUs (AMD EPYC).", "Together these used 13 vCPU-hours."]}}